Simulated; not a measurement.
{"formula": "CsTl(NO3)2", "space_group": "C2/c", "property": "Bader charges", "method": {"name": "r²SCAN, with Bader's analysis of the density", "program": "our DFT code", "known_error": "In our tests on over 100 crystals, our DFT code's and VASP's mean charges of an element differed by 0.01 e in the median, and by about 0.3 e at most, in perchlorates, where our DFT code's match a calculation with all the electrons."}, "notes": ["A Bader charge is not an oxidation state: in a salt it's usually smaller, and in an alloy it also counts how the atoms share the space.", "Our own script averages the atoms' charges, and gives any maximum of the density on a bond between two like atoms of a non-metal or metalloid to those atoms.", "The values leave out spin–orbit coupling.", "The remaining notes are on the crystal's structure and ground state.", "The gap in r²SCAN is typically 20 to 30% too narrow, by our tests."], "values": {"mean_charges_e": {"Cs": 0.92, "Tl": 0.87, "N": 0.88, "O": -0.59}, "mean_basin_volumes_Å3": {"Cs": 36.4, "Tl": 31.6, "N": 6.2, "O": 16.8}}, "structure": {"cell": {"a": 9.852, "b": 11.157, "c": 7.894, "beta": 114.04}, "sites": [["Cs", "4e", 0, 0.1426, 0.25], ["Tl", "4e", 0, 0.622, 0.25], ["N", "8f", 0.2243, 0.3989, 0.2808], ["O", "8f", 0.0985, 0.4054, 0.1477], ["O", "8f", 0.2092, 0.1992, 0.6776], ["O", "8f", 0.2186, 0.0084, 0.6271]], "relaxed_in": "r²SCAN", "starting_structure": "a calculated one from the Alexandria database"}, "ground_state": {"method": "r²SCAN", "program": "our DFT code", "energy_above_hull_meV_per_atom": 19, "magnetic_order": "none"}, "notes_on_the_results": {"notes": ["The basins leave out 9% of the cell, where the density is under 0.001 electrons per bohr³."]}, "run_times": {"this_property": ["Our DFT code, r²SCAN single point with Bader charges (20 atoms, 100 k-points): 8 s on 16 vCPUs (Intel Xeon)."]}}